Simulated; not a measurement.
{"formula": "DyLuCu2O2Se2", "space_group": "P4mm", "property": "effective masses", "method": {"name": "r²SCAN without spin–orbit coupling or phonons, as the bare bands' conductivity masses, averaged over each edge's carriers at 300 K", "program": "Our DFT code and BoltzTraP2 26.3.1", "known_error": "We have no test with 4f electrons in the core, and in our tests against HSE06 with spin–orbit coupling, r²SCAN's mean masses were 8% off for the electrons of 12 semiconductors and 13% off for the holes of nine, which were mostly too light."}, "notes": ["A carrier's mass is the harmonic mean over directions.", "The distance to the next band is the least at one k-point, among the states within 0.1 eV of the edge.", "Real 4f levels, which are left out, can lie within the gap, and then take the place of a band edge.", "r²SCAN puts lutetium's filled 4f level too high, so it may form the valence top here or mix into it, where a real crystal's doesn't.", "The remaining notes are on the crystal's structure and ground state.", "Dy is calculated as trivalent, with its 4f electrons held in the core, so their moment and levels are left out. Its PAW file is pslibrary's, regenerated with an added f projector that was set by agreement with VASP.", "r²SCAN puts Cu's and Ag's filled d levels too high, so such a compound's gap is typically 0.6 to 1.1 eV too narrow, and can close."], "structure": {"cell": {"a": 3.831, "c": 8.732}, "sites": [["Dy", "1a", 0, 0, 0], ["Lu", "1b", 0.5, 0.5, 0.2531], ["Cu", "2c", 0.5, 0, 0.6273], ["O", "2c", 0.5, 0, 0.131], ["Se", "1a", 0, 0, 0.4437], ["Se", "1b", 0.5, 0.5, 0.8124]], "relaxed_in": "r²SCAN", "starting_structure": "a calculated one from the Open Quantum Materials Database"}, "values": {"electron_mass_mₑ": 0.25, "electron_masses_by_direction_mₑ": {"in the ab plane": 0.22, "along c": 0.38}, "electron_density_of_states_mass_mₑ": 0.25, "effective_density_of_conduction_states_at_300_K_per_cm3": 3.2e+18, "conduction_bottom_at": "Γ", "distance_to_the_next_conduction_band_eV": 0.67, "hole_mass_mₑ": 0.82, "hole_masses_by_direction_mₑ": {"in the ab plane": 0.6, "along c": 3.1}, "hole_density_of_states_mass_mₑ": 2.7, "effective_density_of_valence_states_at_300_K_per_cm3": 1.1e+20, "valence_top_at": "Γ", "distance_to_the_next_valence_band_eV": 0.0}, "ground_state": {"method": "r²SCAN", "program": "our DFT code", "energy_above_hull_meV_per_atom": 25, "magnetic_order_without_4f_moments": "none"}, "notes_on_the_results": {"notes": ["Two bands meet at the valence top, to within 5 meV."]}, "run_times": {"this_property": ["Our DFT code, r²SCAN single point with band energies, 3 runs (8 atoms, 72 k-points): from 13 s (bands at 1 k-point) to 33 s (bands at 140 k-points) on 4 vCPUs (Intel Xeon), summing to 65 s.", "Our DFT code, r²SCAN single point with band energies, 4 runs (8 atoms, 72 k-points): from 16 s (bands at 248 k-points) to 19 s (bands at 320 k-points) on 16 vCPUs (Intel Xeon), summing to 71 s.", "BoltzTraP2, band interpolation and Boltzmann transport (8 atoms, 3 bands, 658 irreducible k-points): 18 s on 4 vCPUs (AMD EPYC).", "Together these used 24 vCPU-minutes."]}}